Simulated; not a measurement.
{"formula": "Ba6Bi2SbAs", "space_group": "P2_1/c", "property": "relaxed structure and formation energy", "method": {"name": "r²SCAN+rVV10", "program": "dft"}, "notes": ["A learned potential took the relaxation's first steps, and DFT finished it. No distortion of lower symmetry was looked for, except any that an order of spins or orbitals brings, so the crystal may be unstable against one.", "The values with spin–orbit coupling rest on a further run, with no atom moved. All the others leave it out.", "The hull is built from a list of measured and predicted phases of these elements, in the same method. Most of those were relaxed by a learned potential and then loosely by DFT, which in a few left the potential's cell as it was.", "Without spin–orbit coupling, which lowers free atoms of Tl, Pb, Bi and Po, the cohesive energy is too high.", "A label such as Ba1 counts that element's sites, in the structure's order.", "Our list of phases has no other structure of this formula, so none was compared.", "Without spin–orbit coupling, the gap in r²SCAN+rVV10 of a compound of Pb, Bi or Po can be far wider than the real one, as it is in PbTe and Bi₂Te₃.", "With spin–orbit coupling a gap in r²SCAN+rVV10 is usually too narrow, so it needn't be nearer the real one than the gap without."], "structure": {"cell": {"a": 8.48, "b": 9.148, "c": 14.705, "beta": 125.13}, "sites": [["Ba", "4e", 0.1251, 0.1823, 0.4336], ["Ba", "4e", 0.2535, 0.6948, 0.4304], ["Ba", "4e", 0.3985, 0.0697, 0.257], ["Bi", "4e", 0.2215, 0.0807, 0.7494], ["Sb", "2a", 0, 0, 0], ["As", "2d", 0.5, 0, 0.5]], "relaxed_in": "r²SCAN+rVV10", "before_relaxation": {"source": "a calculated one from the Alexandria database", "space_group": "P2_1/c", "cell": {"a": 8.536, "b": 9.234, "c": 14.881, "beta": 124.76}, "sites": [["Ba", "4e", 0.1247, 0.1815, 0.4339], ["Ba", "4e", 0.2529, 0.6947, 0.4298], ["Ba", "4e", 0.3964, 0.0676, 0.2567], ["Bi", "4e", 0.2197, 0.0817, 0.7489], ["Sb", "2a", 0, 0, 0], ["As", "2d", 0.5, 0, 0.5]]}}, "values": {"formation_energy_eV_per_atom": -1.2, "energy_above_hull_meV_per_atom": 56, "cohesive_energy_eV_per_atom": 3.63, "band_gap_eV": 0.94, "gap_is_direct": true, "least_direct_gap_eV": 0.94, "density_g_per_cm3": 5.12, "volume_Å3_per_atom": 46.64, "magnetic_order": "none", "formation_energy_with_spin_orbit_eV_per_atom": -1.196, "band_gap_with_spin_orbit_eV": 0.75, "least_direct_gap_with_spin_orbit_eV": 0.75, "dimensions_of_bonding": 3, "is_polar": false, "nearest_neighbours_Å": {"Ba–As": 3.2, "Ba–Sb": 3.37, "Ba–Bi": 3.51}, "neighbours": {"Ba1": "1 As at 3.20 Å, 1 Sb at 3.42 Å and 3 Bi (1 at 3.54, 1 at 3.91 and 1 at 4.33 Å)", "Ba2": "1 As at 3.28 Å, 1 Sb at 3.37 Å, 3 Bi (1 at 3.56, 1 at 3.90 and 1 at 4.35 Å) and 2 Ba at 4.34 and 4.38 Å", "Ba3": "1 As at 3.22 Å, 1 Sb at 3.38 Å and 2 Bi at 3.51 and 3.55 Å [BaAsSbBi₂, with angles of 90 to 137°]", "Bi": "8 Ba at 3.51 to 4.35 Å", "Sb": "6 Ba (2 at 3.37, 2 at 3.38 and 2 at 3.42 Å) [octahedron, angles 83 to 97°]", "As": "6 Ba (2 at 3.20, 2 at 3.22 and 2 at 3.28 Å) [AsBa₆ octahedron, angles 84 to 96°]"}, "lowest_mixture_of_other_formulas": [{"formula": "Ba3BiAs", "space_group": "Pnma", "share_of_atoms": 0.5, "formation_energy_eV_per_atom": -1.274, "structure_is_from": "our own calculations"}, {"formula": "Ba3Bi2", "space_group": "I-42d", "share_of_atoms": 0.25, "formation_energy_eV_per_atom": -1.177, "structure_is_by_analogy": true}, {"formula": "Ba3Sb2", "space_group": "Pnma", "share_of_atoms": 0.25, "formation_energy_eV_per_atom": -1.299, "structure_is_from": "our own calculations"}], "energy_above_that_mixture_meV_per_atom": 56}, "notes_on_the_results": {"notes": ["The formation energy is relative to bcc Ba, rhombohedral Bi, rhombohedral Sb and grey As.", "No moments survive from a start with parallel spins.", "The band gap is direct, at Γ.", "Spin–orbit coupling changes the gap by at most a third, and on average narrows the direct gaps by under a third of the least one, so the bands are taken not to be inverted by it."], "on_the_method": {"known_error": "On compounds with a large volume per atom in our tests, it missed measured formation enthalpies by 0.06 eV per atom and volumes by 1.7% on average. Its competing phases and elements may have used any of our builds. Put on one zero, their energies agreed within 0.13 meV per atom in nine of ten, but about one magnetic run in fifty ended in another state."}}, "run_times": {"relaxation_and_ground_state": ["The learned potential PET-MAD, first guess at the structure, which DFT may not use (20 atoms): 14 s on 4 vCPUs (AMD EPYC).", "r²SCAN+rVV10 single point, 2 runs (20 atoms): 12 s (12 k-points, spin-polarised) and 12 s (18 k-points) on 16 vCPUs (AMD EPYC).", "r²SCAN+rVV10 relaxation, 2 runs (20 atoms): 22 s (48 k-points, 2 steps) and 36 s (24 k-points, 8 steps) on 16 vCPUs (AMD EPYC).", "r²SCAN+rVV10 single point with band energies, 2 runs (20 atoms, 24 k-points): 26 s (bands at 26 k-points) and 50 s (bands at 80 k-points) on 16 vCPUs (AMD EPYC).", "r²SCAN+rVV10+SOC single point with band energies, 2 runs (20 atoms, 18 k-points): 30 s (bands at 11 k-points) and 49 s (with a search for the band edges over many further k-points) on 16 vCPUs (AMD EPYC).", "Together these used 64 vCPU-minutes."]}}